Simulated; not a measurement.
{"material": "P-3m1 PtSe₂(0001) on Im-3m V(111)", "family": "joints between two conductors", "design": {"substrate": "V", "film": "PtSe2", "fit": 1}, "method": "One abrupt interface between two stoichiometric slabs in vacuum, at 0 K, with the film strained to the substrate. Indices are on the axes of each space group's standard setting. Each crystal was relaxed beforehand in r²SCAN+rVV10 in VASP. The learned potential PET-MAD ranked its faces and endings, and with D3 chose the arrangement, and but for magnetic metals and some other magnets set the film's thinning and inner displacements and each slab's far face, which DFT holds as they are. r²SCAN+rVV10 in our DFT code (PAW, 480 eV, dipole correction) relaxed up to 6 Å on each side of the interface, and the same atoms of each slab alone, for up to three pairs of endings. The values are those of the pair with the highest work of separation less the cost of its two cuts, which is the potential's less what the bare slabs gain in DFT.", "check_against_measurements": {"summary": "The works were compared with published values for 30 pairs. The 6 pairs of solid elements, whose values rest on estimated surface energies, were 0.27 J/m² off (root mean square), but the 24 of a metal on a carbide, nitride or boride, mostly measured as liquid drops and then raised by 28% (the median by which the solid metals' calculated surface energies exceed their liquids' measured surface tensions), were 1.3 J/m² too high on average, and their differences hardly beat predicting none (1.15 against 1.26 J/m²). The work functions of 41 faces, nearly all of elements, were 0.31 eV off, and 0.11 eV too low on average. Works between other compounds, and the distance, are unchecked. About a fifth of the library was added after this comparison: most of its magnets, ordered alloys and semimetals, every crystal of over 24 atoms, and those with Pr, Nd or a noble gas.", "properties": {"work of separation": {"bar": "missed, with an error in a change of 1.18 J/m², against a bar of 0.45 and 1.44 for predicting no change", "least_change_taken_as_resolved": "1.45 J/m²"}, "contact potential": {"bar": "missed, with an error in a change of 0.41 eV, against a bar of 0.30 and 0.82 for predicting no change", "least_change_taken_as_resolved": "0.45 eV"}}}, "warnings": ["V is taken to have no magnetic order, and so has no spin here, whether or not r²SCAN would give it a moment.", "Nothing tests how far the two crystals would react in time, or whether this interface could be grown. Other faces, endings or oxygen contents can give very different values."], "caution": "Some of these results are doubtful; see the notes after them.", "substrate": {"formula": "V", "space_group": "Im-3m", "lattice_lengths_A": [2.979, 2.979, 2.979], "face": "(111)", "cells_in_the_ending": 1, "outer_planes_before_relaxing": "V, V at 0.9 Å, V at 1.7 Å, V at 2.6 Å", "bare_work_function_eV": 3.91}, "film": {"formula": "PtSe2", "space_group": "P-3m1", "lattice_lengths_A": [3.73, 3.73, 5.346], "face": "(0001)", "cells_in_the_ending": 1, "outer_planes_before_relaxing": "Se, Pt at 1.3 Å, Se at 2.6 Å", "on_the_relaxed_bare_face": "each element's outermost atom lies at a depth of 0.0 Å for Se and 1.4 Å for Pt", "note": "The lattice lengths are the unstrained crystal's, and the bare levels the strained film's.", "bare_work_function_eV": 4.95}, "fit": "4 cells of PtSe₂(0001) on 3 of V(111), with [2-1-10] along [1-21], in 46.1 Å² and 78 atoms; the film is strained by −2.2% and −2.2% in the plane and +3.7% along its normal", "values": {"work_of_separation_J_per_m2": 2.52, "shortest_distance_across_A": 2.38, "contact_potential_eV": 1.04}, "standard_errors": {"contact_potential_eV": 0.27}, "definitions": {"work_of_separation_J_per_m2": "The energy to part the interface into two relaxed slabs, with the film still strained.", "shortest_distance_across_A": "The shortest distance between an atom of the substrate and one of the film.", "contact_potential_eV": "The film's work function less the substrate's, on the bare faces that join.", "standard_errors": "Rough allowances for tied endings, a field in a slab, charge in r²SCAN's bands or a semimetal's gap on the k-mesh. They aren't statistical, and leave out the method's own error."}, "search": ["the learned potential PET-MAD, with D3's dispersion, relaxed 32 placings, and has a work of separation of 2.73 J/m² for this one", "PtSe₂ ends, before relaxing and in one cell of its face, in Se, Pt at 1.3 Å, Se at 2.6 Å"], "other_endings": [], "bonding": "shortest distance across 2.38 Å (Se–V, the film's atom first); contacts within 1.17 times their covalent radii and 0.7 Å of both atoms' shortest: Se–V 32.5 per nm² at 2.38–2.85 Å, Pt–V 2.2 per nm² at 3.05 Å", "structure": {"cell_A": [[0.0, 7.297, 0.0], [-6.319, -3.648, 0.0], [0.0, 0.0, 40.32]], "symbols": "V V V V V V V V V V V V V V V V V V V V V V V V V V V V V V V V V V V V V V V V V V Se Pt Se Se Pt Se Se Pt Se Se Pt Se Se Pt Se Se Pt Se Se Pt Se Se Pt Se Se Pt Se Se Pt Se Se Pt Se Se Pt Se", "substrate_atoms": 42, "positions_from_the_learned_potential_A": [[-4.2, 2.43, 7.16], [-4.2, -0.01, 7.94], [-2.1, 1.21, 8.52], [-4.21, 2.43, 9.46], [-6.32, 3.65, 10.34], [-2.11, 1.22, 11.21], [-4.21, 2.43, 12.05], [-4.2, -0.01, 12.9], [-2.1, 1.22, 13.76], [-4.21, 2.47, 14.61], [-4.21, 0.01, 15.41], [-2.08, 1.23, 16.41], [-4.24, 2.47, 17.12], [-4.23, 0.11, 17.71], [-6.31, -1.22, 7.16], [-6.31, 3.64, 7.94], [-4.21, 4.86, 8.52], [-6.32, -1.22, 9.46], [-2.1, 3.65, 10.34], [-4.21, 4.86, 11.21], [-0.0, 2.43, 12.05], [-0.01, 0.01, 12.9], [-4.21, 4.86, 13.76], [-0.02, 2.41, 14.62], [-0.01, 0.01, 15.51], [-4.2, -2.41, 16.39], [-6.29, -1.22, 17.18], [-6.31, 3.62, 18.02], [-2.1, 6.08, 7.16], [-2.1, 3.64, 7.94], [-6.31, 1.21, 8.52], [-2.1, 6.08, 9.46], [-4.21, -0.0, 10.34], [-6.32, 1.22, 11.21], [-2.11, 6.08, 12.05], [-2.11, 3.65, 12.9], [-0.01, 4.87, 13.71], [-2.1, 6.08, 14.66], [-2.11, 3.65, 15.52], [-0.04, 4.87, 16.19], [-2.09, 6.06, 17.28], [-2.0, 3.55, 18.03], [-5.21, -0.17, 33.16], [-1.0, 3.48, 31.81], [-6.26, 1.65, 30.47], [-5.21, -0.17, 27.7], [-1.0, 3.48, 26.35], [-6.27, 1.65, 24.99], [-5.1, -0.22, 22.53], [-0.93, 3.66, 20.85], [-0.07, 4.92, 18.69], [-5.21, 3.48, 33.16], [-1.0, -0.17, 31.81], [-6.26, -2.0, 30.47], [-5.21, 3.48, 27.7], [-1.0, -0.17, 26.35], [-6.27, -2.0, 24.99], [-5.31, 3.44, 22.34], [-0.97, -0.07, 20.95], [-6.27, -1.82, 19.6], [-2.05, 1.65, 33.16], [-4.16, 1.65, 31.81], [-3.1, 3.48, 30.47], [-2.05, 1.65, 27.7], [-4.16, 1.65, 26.35], [-3.11, 3.48, 24.99], [-2.03, 2.01, 22.3], [-4.19, 1.56, 21.17], [-3.92, 3.33, 19.41], [-2.05, 5.3, 33.16], [-4.16, -2.0, 31.81], [-3.1, -0.17, 30.47], [-2.05, 5.3, 27.7], [-4.16, -1.99, 26.35], [-3.11, -0.17, 24.99], [-1.96, 5.35, 22.22], [-4.19, -2.01, 21.07], [-3.03, -0.31, 19.69]], "relaxed_positions_A": [[-4.2, 2.43, 7.16], [-4.2, -0.01, 7.94], [-2.1, 1.21, 8.52], [-4.21, 2.43, 9.46], [-6.32, 3.65, 10.34], [-2.11, 1.22, 11.21], [-4.21, 2.43, 12.05], [-4.2, -0.0, 12.88], [-2.1, 1.24, 13.74], [-4.22, 2.48, 14.51], [-4.25, 0.08, 15.49], [-2.12, 1.25, 16.36], [-4.33, 2.65, 16.9], [-4.1, 0.67, 18.02], [-6.31, -1.22, 7.16], [-6.31, 3.64, 7.94], [-4.21, 4.86, 8.52], [-6.32, -1.22, 9.46], [-2.1, 3.65, 10.34], [-4.21, 4.86, 11.21], [0.0, 2.43, 12.05], [-0.02, 0.05, 12.89], [-4.24, 4.93, 13.75], [-0.02, 2.47, 14.63], [-0.06, 0.09, 15.51], [-4.24, -2.29, 16.3], [-6.27, -1.14, 17.24], [-6.63, 3.73, 18.18], [-2.1, 6.08, 7.16], [-2.1, 3.64, 7.94], [-6.31, 1.21, 8.52], [-2.1, 6.08, 9.46], [-4.21, -0.0, 10.34], [-6.32, 1.22, 11.21], [-2.11, 6.08, 12.05], [-2.11, 3.66, 12.88], [-0.04, 4.89, 13.69], [-2.14, 6.16, 14.62], [-2.13, 3.69, 15.48], [-0.08, 4.93, 16.15], [-2.2, 6.1, 17.23], [-2.09, 3.39, 17.99], [-5.21, -0.03, 33.36], [-0.99, 3.62, 32.0], [-6.26, 1.8, 30.67], [-5.21, -0.02, 27.89], [-1.0, 3.62, 26.54], [-6.27, 1.8, 25.19], [-5.18, -0.08, 22.61], [-0.94, 3.67, 21.24], [-0.25, 4.86, 18.58], [-5.21, 3.62, 33.36], [-0.99, -0.03, 32.0], [-6.26, -1.85, 30.67], [-5.21, 3.62, 27.89], [-1.0, -0.03, 26.54], [-6.27, -1.85, 25.19], [-5.3, 3.81, 22.65], [-0.92, -0.01, 21.17], [-6.15, -1.69, 19.78], [-2.05, 1.8, 33.36], [-4.15, 1.8, 32.0], [-3.1, 3.62, 30.67], [-2.05, 1.8, 27.89], [-4.16, 1.8, 26.54], [-3.11, 3.62, 25.19], [-2.42, 1.87, 22.06], [-4.78, 1.82, 21.26], [-4.17, 3.22, 19.26], [-2.05, 5.44, 33.36], [-4.15, -1.85, 32.0], [-3.1, -0.03, 30.67], [-2.05, 5.45, 27.89], [-4.16, -1.85, 26.54], [-3.11, -0.03, 25.19], [-1.94, 5.45, 22.49], [-4.03, -1.87, 21.26], [-2.73, -0.54, 19.55]], "largest_force_eV_per_A": 0.054}, "notes_on_the_results": {"warnings": ["PtSe₂ has few states at its Fermi level, which its faces, strain or doping can therefore move, and it's calculated without spin–orbit coupling. On this k-mesh its slab shows a gap of 0.54 eV, within which that level is unsure, and the standard errors allow half of it.", "The joined cell has rearranged, moving an atom of Se in PtSe₂ by 1.3 Å, and another search could end elsewhere.", "The crystals have begun to react or mix, and the values include that. These atoms have lost at least half of their shortest bonds to their own crystal, and are bonded to the other: 1 Se of PtSe₂ (from Pt to V).", "The calculated cell of PtSe₂ differs in shape from its measured one by over 5%, so the fit and the strains may not be the real crystal's."]}, "run_times": ["structure search with the learned potential PET-MAD and D3 (78 atoms): 102 s on 16 vCPUs (AMD EPYC).", "r²SCAN+rVV10 relaxation of a slab in our DFT code, 4 runs (36 to 78 atoms): 62 to 1,663 s each on 16 vCPUs (AMD EPYC).", "r²SCAN+rVV10 single point of a slab in our DFT code (78 atoms): 317 s on 60 vCPUs (Intel Xeon).", "r²SCAN+rVV10 single point of a slab in our DFT code, 2 runs (36 to 42 atoms): 145 to 158 s each on 16 vCPUs (AMD EPYC)."]}